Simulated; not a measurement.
{"step": "NH3* → NH2* + H*", "covered_by": "(EtCp)*, 2 in the cell, or 1.3 a nm²", "abbreviations": {"EtCp": "ethylcyclopentadienyl, C7H9"}, "face": "Ru(0001)", "about": "Part of a network of reactions for the thermal atomic layer deposition of Ru on itself. The slab was cut from the crystal at rev-vdW-DF2's lattice (a = 2.711, c = 4.276 Å), and is 6.4 Å thick, with its lowest 50% of atoms held. In rev-vdW-DF2's tests of this slab with Cl, CO and an adatom, a finer k-mesh than the energies' moved an energy of adsorption by up to 0.01 eV (0.5%), a wider cell (where the site was the same) by 0.01 eV (0.6%), and more held layers by 0.07 eV (3.3%), where the percentages are of those energies' mean size.", "method": "Plane-wave PAW DFT in our DFT code. rev-vdW-DF2 made the structures and vibrations, from starts that learned potentials proposed, and r²SCAN+rVV10, optB88-vdW and RPBE are single points on those structures. optB88-vdW is close kin to rev-vdW-DF2, so their agreement shows little. RPBE has no dispersion, so it binds large fragments too weakly, to the slab and to each other. A star marks what is adsorbed. Energies are electronic, with no zero-point energy unless they say so. PET-MAD ran with D3 dispersion. The slab is Ru100, with its lowest 50 atoms held, in a cell of 1.59 nm² by 25 Å, with a dipole correction. Its k-mesh is 2×2 shifted for structures and 3×3 shifted for energies, which are extrapolated from a Gaussian smearing of 0.2 eV. Each energy had a search for lower electronic states. rev-vdW-DF2's also tested for a magnet, and the other methods have spin only where it found one. In a bond or a structure the slab's atoms are marked (s) and the layer's (l), and z is from the slab's highest atom under the layer alone. Atoms count as bonded within 1.22 times the sum of their covalent radii plus 0.1 Å, and hollows of different stacking aren't told apart. Wavenumbers are with the slab held still, so by the reduced mass the stretch of a bond to one of its atoms is too low, by up to about half where that atom is much the lighter. The layer is held still too, so the stretch of a heavy atom's bond to one of its light atoms can be several times too low. The layer's copies are spectators, and whatever the equation names is added to them. Every structure has that same count, which stay whole on the slab but are arranged anew, and its energy is taken against the layer alone, as its own search arranged it, which needn't be the lowest way. What is added can squeeze the spectators into the rest of a small cell, which can cost more than on a wide face at this coverage. Only a metal atom that is added, bare or in a complex, may bond to spectators, and not if one of its ligands is their like. Any other bond to one counts as another species, and so as another step. Whether such a layer would form, or last at a process's temperature, isn't tested here. Each reactant and product is at its lowest found, in a cell of its own with the whole layer.", "the_layer_alone_in_rev-vdW-DF2": {"copies_by_their_bonds": {"C to 1 Ru (×5)": 2}}, "search": "The learned potential PET-MAD began 18 scans and 40 guesses with the bonds half made, tried tops in 112 further arrangements of the spectators, and refined the lowest. DFT tried 3 of its lowest paths, and a lower one may exist. Moves between sites, of the spectators too, are taken to be faster than the step.", "known_errors": ["Against 15 barriers of small molecules on Ru, Rh, Ir and NiAl, derived from measurements (three are those of functionals that match molecular beams, one of them RPBE), the mean absolute error was 0.41 eV (46% of the mean size) in rev-vdW-DF2, 0.50 (55%) in r²SCAN+rVV10, 0.35 (39%) in optB88-vdW and 0.16 (18%) in RPBE. On average rev-vdW-DF2 put the 7 from the gas 0.56 eV (77%) too low, the 5 splittings on the surface 0.29 eV (31%) too low and the 3 recombinations 0.28 eV (22%) too high. In rev-vdW-DF2, 29 differences between them of over 0.2 eV (0.87 on average) were 58% off, and 86% had the right sign. So rev-vdW-DF2 missed our pass mark (0.2 eV and 25%, with differences under 50% off and 85% right in sign). RPBE met it. Trends between faces are barely tested. No measured case had a halogen, a precursor or a large ligand, or was on Mo or a silicide.", "That check is of clean faces. Among spectators only two values were checked, water's binding among O on Ru and CO's barrier to burning among O on Rh (with 0.44 of a layer, against the measured 0.5), and the mean absolute error was 0.18 eV (20% of the mean size) in rev-vdW-DF2, 0.33 (37%) in r²SCAN+rVV10, 0.18 (21%) in optB88-vdW and 0.27 (30%) in RPBE. These are too few for a pass.", "A lower arrangement may exist. A fragment that is no step's reactant has seldom had such a start.", "Of 161 random states and tops on covered faces, a search twice as long from another seed found one lower by over 0.1 eV for 29 (18%), by 1.12 eV at most, and only a higher one for 25. It found one for 1 of the 2 that had none.", "In 14 random cases with no spin in the narrower cells, VASP's r²SCAN+rVV10 gave the saddles' heights over their two ends within 0.008 eV of this program's on average (1.0% of their mean size), and 0.04 eV at worst."], "outcome": "The top is a saddle that was converged on DFT's forces, with a negative curvature along its mode. DFT relaxations from its two sides gave the structures before and after it. Those could stop at 0.05 eV/Å, so either may be a shelf and no true minimum.", "top_above_the_reactants_eV": {"covered": {"rev-vdW-DF2": 1.25, "r²SCAN+rVV10": 1.31, "optB88-vdW": 1.26, "RPBE": 1.45, "range": "0.20 eV, 15% of their mean size (0.06 eV without RPBE)"}, "clean": {"rev-vdW-DF2": 1.21, "r²SCAN+rVV10": 1.24, "optB88-vdW": 1.27, "RPBE": 1.36}}, "top_above_the_free_molecule_eV": {"covered": {"rev-vdW-DF2": 0.25, "r²SCAN+rVV10": 0.21, "optB88-vdW": 0.28, "RPBE": 0.99, "range": "0.78 eV, 180% of their mean size (0.07 eV without RPBE)", "signs": "agree"}, "clean": {"rev-vdW-DF2": 0.03, "r²SCAN+rVV10": -0.06, "optB88-vdW": 0.1, "RPBE": 0.72}}, "top_above_the_products_eV": {"covered": {"rev-vdW-DF2": 1.45, "r²SCAN+rVV10": 1.57, "optB88-vdW": 1.41, "RPBE": 1.51, "range": "0.16 eV, 11% of their mean size (0.16 eV without RPBE)"}, "clean": {"rev-vdW-DF2": 1.39, "r²SCAN+rVV10": 1.48, "optB88-vdW": 1.39, "RPBE": 1.38}}, "reaction_energy_eV": {"covered": {"rev-vdW-DF2": -0.21, "r²SCAN+rVV10": -0.26, "optB88-vdW": -0.15, "RPBE": -0.06, "range": "0.20 eV, 118% of their mean size (0.11 eV without RPBE)", "signs": "agree"}, "clean": {"rev-vdW-DF2": -0.18, "r²SCAN+rVV10": -0.24, "optB88-vdW": -0.12, "RPBE": -0.01}}, "rise_of_the_top_from_the_clean_face_eV": {"rev-vdW-DF2": 0.23, "r²SCAN+rVV10": 0.28, "optB88-vdW": 0.18, "RPBE": 0.27, "range": "0.10 eV, 42% of their mean size (0.10 eV without RPBE)", "signs": "agree"}, "rates": {"about": "By transition-state theory, at kT/h over the highest in free energy of the top and the two sides, with no tunnelling, diffusion or count of equivalent paths. Where two fragments meet, a constant is per site, and is to be multiplied by both coverages. The adsorbate's atoms vibrate harmonically on a rigid slab, with imaginary modes and those under 50 cm⁻¹ raised to that, which understates the entropy of what is loosely bound. They leave out the layer's own vibrations and the entropy of its arrangements.", "°C": [200, 300, 400], "forward": {"rev-vdW-DF2_zero_point_change_to_the_top_eV": -0.25, "rev-vdW-DF2_prefactor_over_the_top_at_300_°C_per_s": "3.9e+12", "log10_rate_constant_per_s": {"rev-vdW-DF2": [1.9, 3.8, 5.2], "r²SCAN+rVV10": [1.2, 3.3, 4.7], "optB88-vdW": [1.7, 3.7, 5.1], "RPBE": [-0.3, 2.0, 3.7], "range": [2.2, 1.8, 1.5], "range_without_RPBE": [0.7, 0.5, 0.5]}}, "backward": {"rev-vdW-DF2_zero_point_change_to_the_top_eV": -0.1, "rev-vdW-DF2_prefactor_over_the_top_at_300_°C_per_s": "3.6e+13", "log10_rate_constant_per_s": {"rev-vdW-DF2": [-1.0, 1.6, 3.5], "r²SCAN+rVV10": [-2.2, 0.6, 2.6], "optB88-vdW": [-0.6, 2.0, 3.8], "RPBE": [-1.6, 1.1, 3.0], "range": [1.6, 1.4, 1.2], "range_without_RPBE": [1.6, 1.4, 1.2]}}, "from_the_gas": {"about": "Of an ideal gas that is trapped at every collision, and then either leaves or takes this step, on 15 sites a nm². It assumes a free way to where the path begins, which may be a ready hole in the layer, so the real chance may be orders of magnitude lower.", "collisions_per_site_and_s_at_10_Pa": [20000.0, 18000.0, 16000.0], "log10_chance_per_collision_if_the_way_in_is_free": {"rev-vdW-DF2": [-4.0, -3.7, -3.5], "r²SCAN+rVV10": [-3.6, -3.4, -3.2], "optB88-vdW": [-4.3, -4.0, -3.7], "RPBE": [-11.9, -10.2, -9.0], "range": [8.3, 6.8, 5.8], "range_without_RPBE": [0.7, 0.6, 0.5]}}}, "in_rev-vdW-DF2": {"apart": {"NH3*": "N to 1 Ru", "H*": "H to 3 Ru", "NH2*": "N to 2 Ru"}, "along_the_path": {"before": {"eV_against_the_top_on_the_structures_mesh": -1.1, "parting_N1–H4_Å": 1.03, "bonded": "N to 1 Ru"}, "top": {"eV_against_the_top_on_the_structures_mesh": 0.0, "parting_N1–H4_Å": 1.55, "bonded": "N to 1 Ru; H to 2 Ru"}, "after": {"eV_against_the_top_on_the_structures_mesh": -1.31, "parting_N1–H4_Å": 2.52, "bonded": "N to 2 Ru; H to 3 Ru"}}, "at_the_top": {"bonds_to_the_slab_Å": {"N1–Ru(s)": [2.06], "H4–Ru(s)": [1.91, 1.95]}, "own_bonds_Å": {"N1–H2": 1.02, "N1–H3": 1.02}, "bader_charge_e": -0.27, "bader_charges_e": {"N1": -1.0, "H2": 0.36, "H3": 0.36, "H4": 0.01}, "work_function_eV": {"the_layer_alone": 4.08, "with_it": 3.82}, "wavenumbers_cm-1": "1138i 113 145 432 439 519 624 783 877 1447 3343 3465", "to_the_nearest_spectators_Å": ["N1–H(l) 3.06", "H2–H(l) 3.86"], "structure_Å": "N1 0.00 0.00 1.93; H2 -0.44 -0.71 2.52; H3 0.43 0.74 2.50; H4 -1.20 0.69 1.23; Ru(s) 0.54 -0.35 -0.02; Ru(s) -0.87 2.04 -0.08; Ru(s) -2.21 -0.33 -0.09; H(l) 3.00 -0.50 2.31; H(l) 0.37 -4.49 2.56"}}, "notes": ["Some of the clean face's values are from a cell of another width."], "doubts": ["The barrier to getting through the layer from the gas has no estimate here, and may be what limits this step."], "run_times": ["a search for a fragment's layers with the learned potential PET-MAD (244 atoms): 4,527 s on 16 vCPUs (AMD EPYC).", "anneals by molecular dynamics, and relaxations with a learned potential, and not DFT (132 atoms): 118 s on one shared H100.", "relaxations with a learned potential, and not DFT (132 atoms): 2 s on one shared H100.", "rev-vdW-DF2 relaxation of a slab in our DFT code, 4 runs (132 atoms): 571 to 856 s each on 16 vCPUs (AMD EPYC).", "rev-vdW-DF2 single point on a slab in our DFT code, with a search for lower electronic states, 4 runs (132 to 136 atoms): 70 to 1,857 s each on 16 vCPUs (AMD EPYC, Intel Xeon).", "a search for a fragment's poses with the learned potential PET-MAD (104 atoms): 155 s on 16 vCPUs (Intel Xeon).", "a search for a step's saddles with the learned potential PET-MAD, 2 runs (104 to 136 atoms): 928 to 1,311 s each on 16 vCPUs (AMD EPYC).", "a search for a fragment's poses among spectators with the learned potential PET-MAD (136 atoms): 275 s on 16 vCPUs (AMD EPYC).", "rev-vdW-DF2 search for a saddle and its ends in our DFT code, with the learned potential PET-MAD choosing the steps (136 atoms): 2,906 s on 16 vCPUs (AMD EPYC).", "r²SCAN+rVV10 single point on a slab in our DFT code, with a search for lower electronic states, 2 runs (132 to 136 atoms): 348 to 1,544 s each on 16 vCPUs (AMD EPYC, Intel Xeon).", "optB88-vdW single point on a slab in our DFT code, with a search for lower electronic states, 2 runs (132 to 136 atoms): 121 to 393 s each on 16 vCPUs (AMD EPYC, Intel Xeon).", "RPBE single point on a slab in our DFT code, with a search for lower electronic states, 2 runs (132 to 136 atoms): 95 to 130 s each on 16 vCPUs (AMD EPYC, Intel Xeon).", "rev-vdW-DF2 force constants of an adsorbate by finite differences in our DFT code (136 atoms): 1,011 s on 16 vCPUs (Intel Xeon)."]}